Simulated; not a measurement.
{"formula": "La3InTe6", "space_group": "Cmc2_1", "property": "surface energy and band edges", "of": {"face": "(2 2 1)", "terminations": ["Te, with Te at 0.09 Å and Te at 0.33 Å beneath it as cut", "Te, with Te at 0.48 Å and 2 Te at 0.91 Å beneath it as cut"]}, "method": {"name": "r²SCAN+rVV10 on a slab", "program": "dft"}, "notes": ["The cut breaks 7.8 La–Te (3.15 to 3.49 Å) and 0.6 In–Te (2.80 Å) bonds per nm², for the two new faces together.", "The slab's two sides differ, so its energy and stress are their means, and any pair of numbers is in the order of the terminations.", "The slab is bare and stoichiometric. A learned potential (PET-OMat) chose its cut.", "The values leave out spin–orbit coupling.", "The remaining notes are on the crystal's structure and ground state.", "Without spin–orbit coupling, a narrow gap in r²SCAN+rVV10 of a compound of Sb, Te, Hg or Tl can be too wide as well as too narrow.", "With spin–orbit coupling a gap in r²SCAN+rVV10 is usually too narrow, so it needn't be nearer the real one than the gap without."], "caution": "Some of these results are doubtful; see the notes after them.", "structure": {"cell": {"a": 12.537, "b": 15.445, "c": 7.562}, "sites": [["La", "4a", 0, 0.0958, 0], ["La", "8b", 0.1821, 0.4036, 0.1065], ["In", "4a", 0, 0.2958, 0.6412], ["Te", "4a", 0, 0.2768, 0.2763], ["Te", "4a", 0, 0.4641, 0.7958], ["Te", "8b", 0.1628, 0.0369, 0.3014], ["Te", "8b", 0.1744, 0.2316, 0.8321]], "relaxed_in": "r²SCAN+rVV10", "starting_structure": "a calculated one from the Alexandria database", "slab": {"atoms": 100, "thickness_A": 20.5, "surface_cell": {"a": 9.95, "b": 18.1, "gamma": 83.5}}}, "values": {"mean_surface_energy_J_per_m2": null, "ionisation_energy_eV": null, "electron_affinity_eV": null}, "ground_state": {"method": "r²SCAN+rVV10", "program": "dft", "energy_above_hull_meV_per_atom": 40, "magnetic_order": "none"}, "notes_on_the_results": {"notes": ["As cut, the slab has an electric field inside, from a polar cut or from charge that passes between its sides, and it wasn't relaxed. Another termination of this face needn't have one. Such a field tilts a slab's levels, and makes its energy depend on its thickness. So its figures are unreliable, and none is given as a value.", "The remaining notes are on the crystal's structure and ground state.", "The ground state's band edges weren't searched for again with spin–orbit coupling, so its gap with that may be too wide."], "on_the_method": {"known_error": "None applies, since it gives no value."}}, "run_times": {"this_property": ["The learned potential PET-OMat, first guess at the structure, which DFT may not use (20 atoms): 10 s on 4 vCPUs (AMD EPYC).", "The learned potential PET-OMat, screening and relaxations of candidate slabs, 4 runs (at most 128 atoms): from 98 s (1 face) to 10 min (13 faces) on 16 vCPUs, summing to 16 min.", "r²SCAN+rVV10 relaxation in a fixed cell, 2 runs (40 atoms, 6 k-points, cell with vacuum): 2.5 min (5 steps) and 3.1 min (6 steps) on 4 vCPUs (Intel Xeon 6975P-C).", "r²SCAN+rVV10 relaxation in a fixed cell, 6 runs (cell with vacuum): from 29 s (40 atoms, 6 k-points, 5 steps) to 3.3 min (60 atoms, 9 k-points, 5 steps) on 16 vCPUs, summing to 9.0 min.", "r²SCAN+rVV10 single point, 8 runs: from 23 s (20 atoms, 3×3×3 k-mesh) to 3.0 min (40 atoms, 9 k-points, cell with vacuum) on 4 vCPUs (Intel Xeon), summing to 13 min.", "r²SCAN+rVV10 single point, 19 runs: from 12 s (40 atoms, 4 k-points, cell with vacuum) to 9.4 min (120 atoms, 4 k-points, cell with vacuum) on 16 vCPUs, summing to 48 min.", "r²SCAN+rVV10 single point, 3 runs (cell with vacuum): from 7.7 min (120 atoms, 15 k-points) to 25 min (200 atoms, 9 k-points) on 32 vCPUs (Intel Xeon), summing to 45 min.", "r²SCAN+rVV10 single point with band energies, 5 runs: from 24 s (20 atoms, 36 k-points, bands at 1 k-point) to 5.3 min (60 atoms, 9 k-points, bands at 14 k-points, cell with vacuum) on 16 vCPUs, summing to 13 min.", "r²SCAN+rVV10 single point with band energies (20 atoms, 3×3×3 k-mesh, bands at 1 k-point): 79 s on 4 vCPUs (Intel Xeon).", "HSE06 single point with band energies (20 atoms, 16 k-points, bands at 5 k-points): 45 s on 32 vCPUs (AMD EPYC).", "HSE06 single point, 4 runs (40 atoms, cell with vacuum): from 92 s (2 k-points) to 2.8 min (6 k-points) on 16 vCPUs, summing to 8.2 min.", "Together these used 51 vCPU-hours.", "These runs were for 7 cuts of its faces together."]}}